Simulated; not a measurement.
{"formula": "LuGaO3", "space_group": "P6_3cm", "property": "Bader charges", "method": {"name": "r²SCAN, with Bader's analysis of the density", "program": "our DFT code", "known_error": "In our tests on over 100 crystals, our DFT code's and VASP's mean charges of an element differed by 0.01 e in the median, and by about 0.3 e at most, in perchlorates, where our DFT code's match a calculation with all the electrons."}, "notes": ["A Bader charge is not an oxidation state: in a salt it's usually smaller, and in an alloy it also counts how the atoms share the space.", "Our own script averages the atoms' charges, and gives any maximum of the density on a bond between two like atoms of a non-metal or metalloid to those atoms.", "The remaining notes are on the crystal's structure and ground state.", "The gap in r²SCAN is typically 20 to 30% too narrow, by our tests."], "structure": {"cell": {"a": 5.933, "c": 11.615}, "sites": [["Lu", "2a", 0, 0, 0], ["Lu", "4b", "1/3", "2/3", 0.0426], ["Ga", "6c", 0.3342, 0, 0.2751], ["O", "2a", 0, 0, 0.2988], ["O", "4b", "1/3", "2/3", 0.2552], ["O", "6c", 0.3048, 0, 0.112], ["O", "6c", 0.3615, 0, 0.4369]], "relaxed_in": "r²SCAN", "starting_structure": "a calculated one from the Materials Project"}, "values": {"mean_charges_e": {"Lu": 2.21, "Ga": 1.95, "O": -1.39}, "mean_basin_volumes_Å3": {"Lu": 11.4, "Ga": 8.3, "O": 13.1}}, "ground_state": {"method": "r²SCAN", "program": "our DFT code", "energy_above_hull_meV_per_atom": 12, "magnetic_order": "none"}, "run_times": {"this_property": ["Our DFT code, r²SCAN single point with Bader charges (30 atoms, 196 k-points): 27 s on 16 vCPUs (AMD EPYC)."]}}